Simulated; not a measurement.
{"formula": "SrPa2Se6", "space_group": "P-31m", "property": "relaxed structure and formation energy", "method": {"name": "r²SCAN+rVV10", "program": "dft", "known_error": "On compounds of Pa to Cm in our tests, with or without rVV10, it missed over 50 measured formation enthalpies by 0.07 to 0.08 eV per atom and 147 volumes by 2.2% on average. Its competing phases and elements may have used any of our builds. Put on one zero, their energies agreed within 0.13 meV per atom in nine of ten, but about one magnetic run in fifty ended in another state."}, "notes": ["A learned potential took the relaxation's first steps, and DFT finished it. No distortion of lower symmetry was looked for, except any that an order of spins or orbitals brings, so the crystal may be unstable against one.", "The values with spin–orbit coupling rest on a further run, with no atom moved. All the others leave it out. With Pa to Cm we haven't tested the coupling's effect on the formation energy against measurement, and it can differ much between functionals and between programs.", "The hull is built from a list of measured and predicted phases of these elements, in the same method. Most of those were relaxed by a learned potential and then loosely by DFT, which in a few left the potential's cell as it was.", "In our tests the cohesive energies of Th to Cm missed by up to 1 eV per atom.", "Our list of phases has no other structure of this formula, so none was compared.", "Few compounds of Pa have been made, so a missing competing phase is likelier than usual.", "Protactinium has no stable isotope, so this crystal is radioactive.", "The gap in r²SCAN+rVV10 is typically 20 to 30% too narrow, by our tests.", "With spin–orbit coupling a gap in r²SCAN+rVV10 is usually too narrow, so it needn't be nearer the real one than the gap without."], "values": {"formation_energy_eV_per_atom": -1.669, "energy_above_hull_meV_per_atom": 25, "cohesive_energy_eV_per_atom": 5.21, "band_gap_eV": 1.67, "gap_is_direct": true, "least_direct_gap_eV": 1.67, "density_g_per_cm3": 5.89, "volume_Å3_per_atom": 32.04, "magnetic_order": "none", "formation_energy_with_spin_orbit_eV_per_atom": -1.687, "band_gap_with_spin_orbit_eV": 1.47, "least_direct_gap_with_spin_orbit_eV": 1.47, "dimensions_of_bonding": 3, "is_polar": false, "nearest_neighbours_Å": {"Pa–Se": 2.76, "Sr–Se": 3.13}, "neighbours": {"Sr": "6 Se at 3.13 Å [SrSe₆ octahedron, angles 85 to 95°]", "Pa": "6 Se at 2.76 Å [PaSe₆ octahedron, angles 82 to 95°]", "Se": "2 Pa at 2.76 Å (98° apart) and 1 Sr at 3.13 Å"}, "lowest_mixture_of_other_formulas": [{"formula": "Pa2Se5", "space_group": "C2/c", "share_of_atoms": 0.778, "formation_energy_eV_per_atom": -1.496, "structure_is_from": "Alexandria"}, {"formula": "SrSe", "space_group": "Fm-3m", "share_of_atoms": 0.222, "formation_energy_eV_per_atom": -2.388, "structure_is_from": "the Materials Project"}], "energy_above_that_mixture_meV_per_atom": 25}, "structure": {"cell": {"a": 7.214, "c": 6.399}, "sites": [["Sr", "1a", 0, 0, 0], ["Pa", "2d", "1/3", "2/3", 0.5], ["Se", "6k", 0.3681, 0, 0.258]], "relaxed_in": "r²SCAN+rVV10", "before_relaxation": {"source": "a calculated one from the Alexandria database", "space_group": "P-31m", "cell": {"a": 7.27, "c": 6.557}, "sites": [["Sr", "1a", 0, 0, 0], ["Pa", "2d", "1/3", "2/3", 0.5], ["Se", "6k", 0.3679, 0, 0.2635]]}}, "notes_on_the_results": {"notes": ["Through its 6 Se, Sr shares corners with 12 Pa. Through its 6 Se, Pa shares edges with 3 Pa, and corners with 6 Sr.", "The formation energy is relative to fcc Sr (ferromagnetic in r²SCAN+rVV10, unlike the real metal; the moments lower that metal by about 8 meV per Sr atom), tetragonal Pa and trigonal Se.", "The relaxed crystal is itself among the listed phases, one from Alexandria.", "No moments survive from a start with parallel spins.", "The band gap is direct, at A."]}, "run_times": {"relaxation_and_ground_state": ["The learned potential PET-MAD, first guess at the structure, which DFT may not use (9 atoms): 13 s on 4 vCPUs (AMD EPYC).", "r²SCAN+rVV10 single point, 3 runs (9 atoms): from 4 s (3×3×3 k-mesh) to 18 s (4×4×4 k-mesh, spin-polarised) on 4 vCPUs (AMD EPYC), summing to 30 s.", "r²SCAN+rVV10 relaxation (9 atoms, 4×4×4 k-mesh, 6 steps): 18 s on 4 vCPUs (AMD EPYC).", "r²SCAN+rVV10 single point with band energies, 2 runs (9 atoms, 4×4×4 k-mesh): 12 s (bands at 11 k-points) and 20 s (bands at 48 k-points) on 4 vCPUs (AMD EPYC).", "r²SCAN+rVV10+SOC single point with band energies, 2 runs (9 atoms, 3×3×3 k-mesh): 9 s (bands at 8 k-points) and 9 s (with a search for the band edges over many further k-points) on 16 vCPUs (AMD EPYC).", "Together these used 11 vCPU-minutes."]}}